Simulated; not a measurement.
{"formula": "HfSe2", "space_group": "P-3m1", "property": "point defect", "of": {"defect": "Al on Hf's site"}, "method": {"name": "HSE06 supercell at one k-point, with the atoms relaxed from where r²SCAN+rVV10 left them after a search in PBEsol, and corrected for its size, with r²SCAN+rVV10's changes of energy in a larger supercell of 108 atoms", "program": "VASP 6.6.1, with our DFT code for the band gap and the permittivities, and pydefect 0.10.1 for the correction", "known_error": "Only two deep acceptors' levels were checked, which were 0.06 and 0.13 eV deeper than measured; those tests had no larger supercell and no relaxation in the hybrid."}, "notes": ["Charges from +1 to −1 were calculated, in a supercell of 54 atoms whose images lie 11.3 Å apart. There, at one mean-value k-point, away from Γ, VASP relaxed eight defect structures with PBEsol, and then, with r²SCAN+rVV10, the best at each charge that the defect held. A relaxation stops, often at its first step in the second functional, once it is predicted to gain under 4 meV more in the first or 8 meV in the second, and that gain is counted. One that runs out of steps may have up to 50 meV left. The size correction (after Kumagai and Oba) uses a static permittivity of 6 to 44 by axis.", "Only the nearest neighbours are listed, so longer bonds may be left out.", "A shallow level's depth isn't the hybrid's own, since the model takes its mass and permittivity from the study in r²SCAN.", "The remaining notes are on the crystal's structure and ground state.", "With spin–orbit coupling a gap in r²SCAN+rVV10 is usually too narrow, so it needn't be nearer the real one than the gap without."], "caution": "Some of these results are doubtful; see the notes after them.", "values": {"host_band_gap_eV": 1.17, "stable_charges": [0, -1], "transition_levels": [{"charges": "0/-1", "above_valence_band_eV": 0.01, "below_conduction_band_eV": 1.16, "kind": "shallow acceptor"}]}, "structure": {"cell": {"a": 3.752, "c": 6.207}, "sites": [["Hf", "1a", 0, 0, 0], ["Se", "2d", "1/3", "2/3", 0.2511]], "relaxed_in": "r²SCAN+rVV10", "starting_structure": "a calculated one from the Materials Project"}, "ground_state": {"method": "r²SCAN+rVV10", "program": "our DFT code", "energy_above_hull_meV_per_atom": 0, "magnetic_order": "none"}, "notes_on_the_results": {"notes": ["VASP then relaxed the perfect cell and two of the defect's structures in HSE06, on the same lattice but without dispersion forces. The perfect cell's atoms moved by up to 0.01 Å, which gained 0.02 eV, and the defect's structures were given the same moves beforehand. The valence-band top is the perfect cell's highest level, moved by r²SCAN's step from its k-point to the true top. The gap of 1.17 eV is HSE06's by our DFT code on r²SCAN's structure, plus the 0.01 eV by which relaxing widened it at the cell's k-point. These values leave out spin–orbit coupling, which narrows the ground state's gap by 0.18 eV.", "With r²SCAN+rVV10, VASP also relaxed the states that are stable or nearly so in a larger supercell, of 108 atoms whose images lie 14.4 Å apart, and corrected them likewise. That changed their energies by −0.03 eV at −1. HSE06 wasn't run in that cell, and its energies at those charges are given the same changes.", "As the Fermi level rises through the gap, the defect's charge goes from 0 to −1. (0/−1) is shallow: no deeper state of its hole was found, and a hydrogen-like model with a calculated band mass of 0.56 free-electron masses binds it by roughly 0.014 eV. No positive state was found to be stable in the gap.", "Counting from the valence-band top, the study from r²SCAN+rVV10's energies, in HSE06's gap of 1.16 eV on r²SCAN's structure, has (0/−1) shallow, about 0.014 eV from the valence-band top by a hydrogen-like model.", "At a charge of −1, it has 6 Se at 2.59 Å, where Hf had 6 Se at 2.66 Å.", "In HSE06 some of the charge is in a band at a charge of 0, so that state is left out.", "The defect's own relaxation in HSE06 gained 0.00 eV at −1.", "These further numbers aren't settled. A state at a charge of 0 isn't counted, since some of the charge is in a band. If it is counted, then by HSE06's own states, at 0 and −1, (0/−1) lies 0.08 eV inside the valence band. The energy of so spread a hole depends on the cell. At its one k-point, the perfect crystal's highest filled level lies 0.25 eV below the valence-band top, and the hole gains up to 0.10 eV by exchange with itself.", "The remaining notes are on the crystal's structure and ground state.", "At its size, the gap in r²SCAN+rVV10 is typically 20 to 40% too narrow, by our tests, and can be under half the real one."]}, "run_times": {"this_property": ["Our DFT code, r²SCAN single point, 2 runs (3 atoms): 5 s (144 k-points) and 8 s (600 k-points) on 4 vCPUs (AMD EPYC).", "Our DFT code, r²SCAN single point with band energies, 4 runs (3 atoms): from 5 s (320 k-points, bands at 15 k-points) to 7 s (320 k-points, bands at 207 k-points) on 4 vCPUs (AMD EPYC), summing to 23 s.", "Our DFT code, HSE06 single point with band energies (3 atoms, 243 k-points, bands at 4 k-points): 40 s on 16 vCPUs (AMD EPYC).", "Our DFT code, r²SCAN DFPT Γ-point phonons, permittivity and Born charges with their ground state (3 atoms, 243 k-points, 1,125-point k-mesh for the density and further k-points of its own for the field's response): 58 s on 4 vCPUs (AMD EPYC).", "pydefect, finite-size charge corrections, 12 runs: 2 to 3 s each on 4 vCPUs, summing to 30 s.", "Its runs, timed or not, include those on the perfect crystal, and the semilocal search for the defect's structures."]}}